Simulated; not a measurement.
{"formula": "Ce4NbO10", "space_group": "R-3m", "property": "optical response and colour of a metal", "method": {"name": "r²SCAN+U (U = 1 eV on Ce)", "program": "dft", "known_error": "In our tests on 21 metals, its reflectance near 633 nm missed the measured one by 4 percentage points in the median, but by 19 to 28 in copper, TiN and AuAl₂, and in an earlier test by 38 in VN."}, "notes": ["The spectrum is that of independent particles, without local fields or spin–orbit coupling. The free electrons' damping isn't calculated, but taken as 0.1 eV. The transitions between bands are smeared by 0.1 eV, and their lifetimes, which would smooth peaks and dips, are left out.", "A reflectance is a flat surface's at normal incidence, and the colour is that of its mirror reflection in daylight. They and ε are means over polarisations. The film is free-standing and has that mean ε, and the sunlight is AM1.5G. The sphere is far smaller than the wavelength, and a value for a range is a mean over photon energy.", "These are the figures of the magnetic order that is given, and can change much with that order. The plasma energy and colour can be far off if the moments are false. Correlation, which makes the electrons of a narrow f band heavier, is left out, so the real plasma energies are probably lower. r²SCAN+U misplaces the f levels of Ce, so the transitions from or to them are unreliable.", "The lowest plasmon is taken as the first energy at which ε₁ rises through zero with an ε₂ under 2, or under 5 if that zero is sharp. The strongest peak of energy loss can lie far higher. Over 8 eV ε₁ often grazes zero, so the plasmon can be many eV wide, and another zero could have counted. Its energy hasn't been tested against measurement.", "The remaining notes are on the crystal's structure and ground state.", "r²SCAN+U can choose the wrong magnetic order, or give one to a crystal that really has none."], "caution": "The crystal's structure or ground state is in some doubt; see the notes after the results.", "structure": {"cell": {"a": 3.812, "c": 46.166}, "sites": [["Ce", "6c", 0, 0, 0.201], ["Ce", "6c", 0, 0, 0.397], ["Nb", "3a", 0, 0, 0], ["O", "6c", 0, 0, 0.0424], ["O", "6c", 0, 0, 0.1496], ["O", "6c", 0, 0, 0.2534], ["O", "6c", 0, 0, 0.3423], ["O", "6c", 0, 0, 0.4485]], "relaxed_in": "r²SCAN+U (U = 1 eV on Ce)", "starting_structure": "a calculated one from the Alexandria database"}, "values": {"unscreened_plasma_energy_of_free_electrons_eV": 0.67, "polarisation_of_plasmon_and_onset": "across c", "lowest_plasmon_eV": 14.6, "interband_onset_eV": null, "reflectance_percent": {"450 nm": 30, "550 nm": 23, "633 nm": 21, "650 nm": 21}, "permittivity_at_633_nm": {"ε1": 7.3, "ε2": 0.13}, "interband_ε2": {"0.5 eV": 0.75, "0.75 eV": 0.17, "1 eV": 0.34, "1.25 eV": 0.42, "1.5 eV": 0.18, "2 eV": 0.13, "3 eV": 5.5, "5 eV": 4.7}, "colour_CIELAB": {"L*": 55, "a*": 1, "b*": -9, "C*": 9}, "sunlight_absorbed_by_an_opaque_piece_percent": 79, "daylight_through_a_10_nm_film_percent": 85, "width_of_hyperbolic_range_eV": null, "absorption_of_a_small_sphere_in_water_um2_per_um3": {"400 to 700 nm": 2.4, "700 to 1350 nm": 0.42}, "mean_interband_ε2_from_800_to_2500_nm": 0.29}, "ground_state": {"method": "r²SCAN+U", "program": "dft", "energy_above_hull_meV_per_atom": 75, "magnetic_order": "ferromagnetic", "kind_of_order_is_decided_in_this_method": false}, "notes_on_the_results": {"notes": ["The free electrons' plasma energy is 0.67 eV (0.8 across c and 0.1 along c). The plasmon is given for light polarised across c, where the crystal conducts best. That polarisation's ε₁ first rises through zero at 0.30 eV, but with an ε₂ of 4.2 that is too damped to count as a plasmon. With such a loss a zero counts only if its width is under a fifth of its energy, and this one's width is 0.27 eV, which depends on the assumed damping. The lowest zero that is sharp, or has little loss, is the plasmon at 14.60 eV.", "Up to 8 eV, the mean ε₂ of the transitions between bands has local peaks of 0.42 at 1.2 eV, 5.5 at 3.0 eV and 6.6 at 4.3 eV. For light polarised across c, the ε₂ of the transitions between bands is already over 1 at 0.3 eV, the lowest energy that is looked at, so no onset is given. But it falls under 1 higher up. Counting only energies below 5 eV, it stays there longest from 0.45 eV, and that stretch ends at 2.64 eV. A clear window, in which it stays under 1 just above the plasmon, is looked for only where the plasmon lies under 5 eV.", "The absorption of a small sphere of it in water has no strong, clear peak between 0.5 and 5 eV, but rises to 37 μm² per μm³ by 5 eV. The sphere's plasmon needs ε₁ near −3.5 and a small ε₂.", "From 0.3 eV, the lowest energy that is looked at, to 0.42 eV, ε₁ is negative for one polarisation and positive for another. But to count as hyperbolic it has to be larger in size than ε₂ in both, and no such range is 0.05 eV wide. Within that stretch it comes nearest at 0.30 eV, where ε is −0.04 + 4.3i across c and 5.8 + 3.8i along c.", "The order of its spins splits polarisations that the structure makes alike, so its contrast between polarisations and any hyperbolic range may owe something to that order, and aren't given as values.", "The remaining notes are on the crystal's structure and ground state.", "The magnetic order is undecided, since the lowest states are too close to rank with confidence.", "The ground state's Fermi level lies about 0.2 eV above a gap of about 1.7 eV, with 1 electron between them for every 15 atoms.", "The crystal comes out as a metal with its U, which suits insulators: a U favours moments, and an order of charges or orbitals that would open a gap can be missed."]}, "run_times": {"this_property": ["r²SCAN+U single point with independent-particle optics (15 atoms, 512 k-points, 115 empty bands, k·p interpolation between the k-points, spin-polarised): 3.7 h on 16 vCPUs (Intel Xeon)."]}}